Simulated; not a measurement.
{"formula": "Hf2(CN2)N2", "space_group": "P-3m1", "property": "point defect", "of": {"defect": "Al on Hf's site"}, "method": {"name": "HSE06 supercell at one k-point, with the atoms held where r²SCAN left them after a search in PBEsol, and corrected for its size", "program": "VASP 6.6.1, with our DFT code for the band gap and the permittivities, and pydefect 0.10.1 for the correction", "known_error": "Only two deep acceptors' levels were checked, which were 0.06 and 0.13 eV deeper than measured; it binds localised holes less deeply than our study in r²SCAN, by up to 2 eV in the widest gaps."}, "notes": ["Charges from +1 to −1 were calculated, in a supercell of 63 atoms whose images lie 10.1 Å apart. There, at one mean-value k-point, away from Γ, VASP relaxed nine defect structures with PBEsol, and then, with r²SCAN, the best at each charge that the defect held. A relaxation stops, often at its first step in the second functional, once it is predicted to gain under 4 meV more in the first or 8 meV in the second, and that gain is counted. One that runs out of steps may have up to 50 meV left. The size correction (after Kumagai and Oba) uses a static permittivity of 16.9 to 18.3 by axis.", "VASP then ran HSE06 on three of the defect's structures and on the perfect cell, with the atoms held. Those are the states that were stable in r²SCAN or might become so, and the hybrid hasn't tested any other charge. The valence-band top is the perfect cell's highest level, moved by r²SCAN's step from its k-point to the true top, and the gap of 3.5 eV is HSE06's by our DFT code. These values leave out spin–orbit coupling, which hardly changes the ground state's gap.", "This Al has no valence electron left to give once the defect's charge is −1, so at +1 the further holes are on the host's atoms. Only the nearest neighbours are listed, so longer bonds may be left out.", "The remaining notes are on the crystal's structure and ground state.", "The gap in r²SCAN is typically 20 to 30% too narrow, by our tests."], "caution": "Some of these results are doubtful; see the notes after them.", "structure": {"cell": {"a": 3.515, "c": 8.04}, "sites": [["Hf", "2d", "1/3", "2/3", 0.3358], ["C", "1a", 0, 0, 0], ["N", "2c", 0, 0, 0.1524], ["N", "2d", "1/3", "2/3", 0.6057]], "relaxed_in": "r²SCAN", "starting_structure": "a calculated one, made by putting other elements into a structure from the Materials Project or the Crystallography Open Database and relaxing it with the learned potential PET-OMat"}, "values": {"host_band_gap_eV": 3.54, "stable_charges": [1, -1], "further_charges_may_be_stable": true, "transition_levels": [{"charges": "+1/-1", "above_valence_band_eV": 0.33, "below_conduction_band_eV": 3.21}]}, "ground_state": {"method": "r²SCAN", "program": "our DFT code", "energy_above_hull_meV_per_atom": 0, "magnetic_order": "none"}, "notes_on_the_results": {"notes": ["As the Fermi level rises through the gap, the defect's charge goes from +1 to −1. (+1/−1) lies 0.33 eV above the valence-band top and 3.21 eV below the conduction-band bottom. It takes more than one electron at once, but there the charge 0 lies 0.01 eV higher, so near that a negative U isn't shown.", "Counting from the valence-band top, the study from r²SCAN's energies, in the same gap, has (+1/0) unsettled at 0.14 eV; (0/−1) at 0.37 eV. That study's energy at a charge of 0 isn't plain r²SCAN's, whose self-interaction tends to spread a carrier. The trapped hole's energy is taken from its orbital, as calculated in the same structure without that carrier.", "At a charge of −1, it has 4 N at 1.86 to 1.90 Å, where Hf had 7 N at 2.08 to 2.51 Å (of which 3 N are now 3.19 Å away), and lies 0.5 Å off the site. At a charge of +1, it has 5 N at 1.89 to 2.17 Å, where Hf had 7 N at 2.08 to 2.51 Å (of which 2 N are now 2.91 Å away), and lies 0.4 Å off the site, and one N atom has moved 0.7 Å towards the defect's site, and two N have formed a bond of 1.64 Å.", "With self-interaction taken out, the study in r²SCAN traps a hole 0.37 eV from the valence-band top, at a charge of 0. Methods can differ by half an eV or more on such a carrier, even on one structure.", "HSE06 often makes so wide a gap too narrow, by a few tenths of an eV or, in the widest, by over 2 eV, so levels may lie further from one edge or both than is given, and one just inside the true gap may be missed."]}, "run_times": {"this_property": ["Our DFT code, r²SCAN single point (7 atoms, 144 k-points): 6 s on 4 vCPUs (AMD EPYC).", "Our DFT code, HSE06 single point with band energies (7 atoms, 144 k-points, bands at 1 k-point): 23 s on 16 vCPUs (AMD EPYC).", "Our DFT code, r²SCAN single point with band energies (7 atoms, 243 k-points, bands at 4 k-points): 6 s on 4 vCPUs (AMD EPYC).", "Our DFT code, r²SCAN DFPT Γ-point phonons, permittivity and Born charges with their ground state (7 atoms, 144 k-points, further k-points of its own for the field's response): 16 s on 16 vCPUs (AMD EPYC).", "pydefect, finite-size charge corrections, 14 runs: 2 to 4 s each on 4 vCPUs, summing to 38 s.", "Its runs, timed or not, include those on the perfect crystal, and the semilocal search for the defect's structures."]}}